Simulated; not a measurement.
{"material": "amorphous SiO₂/largely crystalline HfO₂ with an oxide layer of Ga, at 3.6×10¹⁴ cations/cm²", "family": "thinner and thicker dipole layers between amorphous silica and largely crystalline hafnia", "design": {"dopant": "Ga", "codopant": null, "share": 50, "cations": 4}, "added_cations_1e14_per_cm2": {"Ga": 3.63}, "method": "Learned potentials made this structure. NEP89 quenched the two films, and PET-MAD relaxed them, and then, with every mass set to 25 u, melted the middle of the stack at 5000 K, held it at 3200 K for 4.5 ps, cooled it to 1400 K in 9 ps and then to 100 K, and relaxed it. r²SCAN at 500 eV (PAW, Γ point, dipole correction) then relaxed it for up to 12 steps, towards 0.12 eV/Å. Atoms tagged 0 stayed where the potentials put them, and those tagged 2 moved as one body. The undoped stacks' and crystalline oxides' values were calculated beforehand in the DFT code, with the same PAW files. A threshold shift is the vacuum step of a blank, which is the same stack with a layer of HfO₂, less this stack's. The blank's layer has as many cations as this one. What HSE06 adds to the blank is taken from a blank with eight. No cell was tested for whether bonds still join the silica to the hafnia.", "check_against_measurements": "At this dose the method failed its check. With La, Al and Y, mean shifts from the blank were 0.165 V off, where predicting no shift gives 0.166, though the three came out in the measured order. From the stack with no layer, which wasn't the check's zero, they were 0.05 V off. The measured values were interpolated or scaled from other doses, and the other elements and quantities are unchecked at this one. No measured shift was compared for Ga.", "limits": "There is no silicon channel, gate metal or fixed charge, and the layer was put at the interface by hand. The potentials have no explicit long-range electrostatics. PET-MAD's energies favour large dipoles more than r²SCAN's do, so it probably exaggerates differences between layers. The slab's free faces can set its gap. The melt's height is fixed by an assumed volume for each oxide, which the added thickness mostly repeats.", "note": "This is one small glass. Its step scatters from glass to glass by 0.6 to 1.2 V, depending on the layer, so only the mean of many is a prediction. A state's shares are as the DFT code divides it among the atoms, and another division would give other shares.", "zero_of_the_shifts": "The blank only adds HfO₂ to HfO₂, which should shift nothing, yet its vacuum step lies 0.21 ± 0.05 V from that of the stack with no layer, for an unknown cause. So the zero of these shifts is unsure by about that much, and those from the blank were mostly more negative than the measured ones.", "threshold_shift_of_all_cells_V": {"mean": 0.1, "standard_error": 0.074, "cells": 126, "mean_from_the_stack_with_no_layer": 0.311}, "r2SCAN": {"vacuum_step_hafnia_less_silica_eV": -1.256, "slab_gap_eV": 4.274, "highest_filled_state_shares": {"Si": 0.0, "O": 0.95, "Hf": 0.04, "Ga": 0.01}, "lowest_empty_state_shares": {"Si": 0.06, "O": 0.55, "Hf": 0.27, "Ga": 0.12}, "threshold_shift_V": -0.551, "largest_force_left_eV_per_angstrom": 0.104, "dopants": {"Ga": {"effective_coordination_number": 4.34, "oxygen_bond_angstrom": 1.893, "share_of_its_oxygens_on_Si": 0.35, "share_of_its_oxygens_on_Hf": 0.82}}, "Si_O_Si_bridges": 43, "oxygens_on_one_Si": 10, "O_O_bonds": 0}, "structure_from_the_learned_potentials": {"cell_angstrom": [10.5, 10.5, 28.0], "elements": "Si O O Si O O Si O O O O O O O O O O O Si Si O Si O O O O Si Si O O Si O O Si Si O Si O Si Si O O O O Si Si O O O O O O O Si Si O O O Si Si Si O O Si O O O Si O O O Si O Hf Hf O Hf O O O Hf O O Hf O O O O O O Hf Hf Hf O O O O Hf O Hf Hf O O Hf Hf O O Hf O Hf Hf O Hf O Hf O Hf O O O O O Hf O O Hf O O O Hf O O O O O O O O O O O Hf O Hf Ga Ga Ga Ga O O O O O O", "tags": "1101100101110010011011110110010001000101000001111001001000110110100010101112221221122122211212112222111212211222211211112211221211212112212211121111111111", "positions_angstrom": [[4.774, 9.94, 11.709], [3.809, 6.681, 10.016], [6.627, 9.704, 5.625], [0.196, 0.33, 11.469], [8.438, 6.345, 14.272], [6.718, 4.893, 7.819], [4.509, 2.993, 8.532], [5.887, 2.917, 9.368], [7.6, 8.615, 7.917], [1.031, 0.354, 12.847], [0.22, 5.482, 13.315], [7.552, 10.259, 9.92], [5.556, 5.339, 5.482], [1.045, 4.351, 6.142], [4.319, 10.026, 10.149], [8.348, 3.036, 8.482], [1.243, 9.675, 5.756], [7.516, 4.678, 10.39], [1.548, 9.352, 15.555], [0.204, 8.68, 6.532], [5.71, 6.083, 11.868], [7.63, 0.572, 11.322], [3.714, 0.161, 12.648], [0.843, 6.976, 10.393], [4.457, 6.346, 7.601], [9.804, 3.679, 10.797], [5.096, 7.209, 10.902], [7.862, 9.688, 6.702], [9.864, 2.401, 6.445], [1.415, 7.988, 14.736], [4.021, 10.445, 8.642], [7.293, 3.114, 6.034], [2.915, 6.08, 5.508], [0.707, 3.145, 10.126], [3.371, 5.82, 8.664], [4.822, 3.277, 6.952], [7.117, 3.914, 9.062], [1.724, 4.147, 10.858], [1.555, 5.878, 6.398], [8.32, 3.657, 11.353], [3.652, 4.265, 9.081], [3.831, 10.454, 5.521], [1.917, 5.953, 7.979], [3.85, 1.557, 8.731], [6.113, 4.17, 6.48], [2.47, 0.837, 13.407], [6.323, 7.83, 10.029], [0.235, 9.724, 16.463], [6.259, 0.058, 12.055], [1.891, 1.73, 6.374], [5.171, 9.845, 7.66], [0.687, 1.59, 10.58], [8.015, 0.734, 7.19], [0.844, 2.901, 6.879], [9.291, 5.006, 13.886], [9.223, 9.119, 6.024], [2.683, 10.059, 7.806], [0.941, 3.118, 8.492], [0.11, 8.281, 9.729], [7.6, 8.671, 9.506], [2.395, 0.167, 6.319], [2.759, 4.288, 15.292], [9.361, 3.862, 14.982], [8.362, 2.306, 7.011], [0.596, 9.534, 10.626], [4.749, 7.971, 5.602], [0.517, 7.113, 6.141], [4.431, 6.442, 5.987], [9.009, 8.031, 9.985], [0.293, 8.938, 8.139], [2.667, 2.403, 13.32], [5.069, 9.499, 6.061], [2.544, 9.106, 16.86], [6.278, 2.188, 18.441], [6.487, 9.272, 18.317], [3.667, 9.151, 20.699], [4.784, 7.403, 20.988], [6.149, 0.4, 22.46], [2.731, 6.334, 16.759], [3.665, 5.656, 20.699], [4.782, 0.402, 20.985], [4.972, 9.175, 17.029], [10.345, 4.004, 18.778], [7.448, 9.145, 22.088], [3.667, 2.154, 20.697], [2.369, 7.556, 18.87], [8.917, 5.649, 20.7], [6.193, 2.146, 20.502], [8.592, 0.396, 22.51], [7.305, 7.479, 17.993], [7.777, 7.444, 15.971], [2.199, 9.15, 22.092], [1.263, 5.86, 18.39], [3.343, 3.904, 22.512], [0.305, 5.504, 16.536], [5.042, 3.858, 18.897], [8.592, 3.894, 22.509], [4.782, 3.905, 20.985], [8.597, 7.398, 22.516], [7.444, 2.145, 22.086], [3.764, 3.863, 17.014], [8.036, 9.398, 16.526], [4.661, 8.355, 11.974], [2.196, 2.152, 22.087], [1.669, 5.98, 15.014], [0.9, 3.902, 22.461], [8.918, 9.145, 20.699], [1.06, 9.108, 18.47], [2.669, 5.665, 13.068], [10.036, 7.397, 20.991], [10.032, 3.897, 20.986], [0.947, 9.141, 20.508], [7.447, 5.646, 22.088], [7.527, 0.588, 18.263], [3.687, 0.449, 17.292], [3.348, 7.404, 22.518], [1.081, 2.16, 18.347], [5.195, 5.274, 16.812], [7.588, 3.649, 18.172], [10.232, 0.251, 18.855], [6.195, 9.144, 20.504], [6.155, 7.398, 22.462], [6.37, 5.714, 13.63], [2.479, 2.06, 16.9], [6.15, 3.9, 22.46], [2.196, 5.653, 22.091], [2.267, 0.374, 18.704], [0.943, 2.146, 20.504], [10.35, 7.435, 18.785], [9.27, 4.048, 16.992], [6.194, 5.648, 20.503], [8.17, 4.428, 12.789], [0.945, 5.646, 20.506], [2.311, 4.058, 18.398], [5.223, 4.209, 13.913], [3.342, 0.404, 22.51], [8.916, 2.145, 20.696], [4.992, 2.106, 16.864], [0.905, 7.397, 22.467], [0.901, 0.402, 22.461], [5.004, 0.437, 18.878], [6.418, 5.559, 18.27], [5.053, 7.261, 18.866], [10.032, 0.396, 20.986], [3.454, 3.998, 13.576], [9.153, 0.273, 17.254], [3.785, 7.651, 17.575], [1.383, 5.743, 11.675], [9.918, 2.03, 17.048], [7.959, 5.58, 16.753], [6.152, 7.208, 14.936], [7.615, 2.206, 11.355], [9.119, 0.264, 11.918], [2.403, 0.106, 14.91]]}, "structure_after_r2SCAN": {"cell_angstrom": [10.5, 10.5, 28.0], "elements": "Si O O Si O O Si O O O O O O O O O O O Si Si O Si O O O O Si Si O O Si O O Si Si O Si O Si Si O O O O Si Si O O O O O O O Si Si O O O Si Si Si O O Si O O O Si O O O Si O Hf Hf O Hf O O O Hf O O Hf O O O O O O Hf Hf Hf O O O O Hf O Hf Hf O O Hf Hf O O Hf O Hf Hf O Hf O Hf O Hf O O O O O Hf O O Hf O O O Hf O O O O O O O O O O O Hf O Hf Ga Ga Ga Ga O O O O O O", "tags": "1101100101110010011011110110010001000101000001111001001000110110100010101112221221122122211212112222111212211222211211112211221211212112212211121111111111", "positions_angstrom": [[4.775, 9.966, 11.706], [3.805, 6.703, 10.006], [6.627, 9.704, 5.625], [0.196, 0.36, 11.466], [8.448, 6.437, 14.218], [6.718, 4.893, 7.819], [4.509, 2.993, 8.532], [5.886, 2.922, 9.367], [7.6, 8.615, 7.917], [1.051, 0.406, 12.831], [0.209, 5.56, 13.257], [7.562, 10.306, 9.902], [5.556, 5.339, 5.482], [1.045, 4.351, 6.142], [4.324, 10.032, 10.145], [8.348, 3.036, 8.482], [1.243, 9.675, 5.756], [7.514, 4.695, 10.374], [1.544, 9.482, 15.475], [0.204, 8.68, 6.532], [5.716, 6.115, 11.841], [7.638, 0.598, 11.316], [3.737, 0.239, 12.625], [0.841, 7.01, 10.355], [4.457, 6.346, 7.601], [9.799, 3.712, 10.797], [5.082, 7.247, 10.898], [7.862, 9.688, 6.702], [9.864, 2.401, 6.445], [1.413, 8.126, 14.642], [4.021, 10.445, 8.642], [7.293, 3.114, 6.034], [2.915, 6.08, 5.508], [0.698, 3.178, 10.12], [3.371, 5.82, 8.664], [4.822, 3.277, 6.952], [7.117, 3.914, 9.062], [1.717, 4.2, 10.817], [1.555, 5.878, 6.398], [8.316, 3.692, 11.352], [3.652, 4.265, 9.081], [3.831, 10.454, 5.521], [1.917, 5.953, 7.979], [3.85, 1.557, 8.731], [6.113, 4.17, 6.48], [2.488, 0.931, 13.365], [6.306, 7.893, 10.036], [0.229, 9.883, 16.36], [6.273, 0.061, 12.044], [1.891, 1.73, 6.374], [5.171, 9.845, 7.66], [0.668, 1.624, 10.579], [8.015, 0.734, 7.19], [0.844, 2.901, 6.879], [9.285, 5.092, 13.839], [9.223, 9.119, 6.024], [2.683, 10.059, 7.806], [0.941, 3.118, 8.492], [0.1, 8.316, 9.726], [7.592, 8.71, 9.507], [2.395, 0.167, 6.319], [2.735, 4.403, 15.23], [9.33, 3.94, 14.925], [8.362, 2.306, 7.011], [0.59, 9.566, 10.623], [4.749, 7.971, 5.602], [0.517, 7.113, 6.141], [4.431, 6.442, 5.987], [8.998, 8.082, 10.004], [0.293, 8.938, 8.139], [2.665, 2.494, 13.244], [5.069, 9.499, 6.061], [2.516, 9.218, 16.79], [6.253, 2.322, 18.348], [6.463, 9.429, 18.215], [3.647, 9.292, 20.604], [4.765, 7.544, 20.893], [6.13, 0.541, 22.365], [2.704, 6.478, 16.674], [3.646, 5.797, 20.604], [4.762, 0.543, 20.89], [4.948, 9.317, 16.937], [10.318, 4.154, 18.685], [7.428, 9.286, 21.994], [3.647, 2.295, 20.602], [2.344, 7.69, 18.794], [8.898, 5.79, 20.605], [6.174, 2.287, 20.407], [8.572, 0.537, 22.416], [7.244, 7.626, 17.873], [7.774, 7.584, 15.877], [2.18, 9.291, 21.998], [1.242, 5.998, 18.298], [3.323, 4.045, 22.417], [0.293, 5.629, 16.431], [5.01, 3.99, 18.796], [8.572, 4.035, 22.414], [4.762, 4.045, 20.89], [8.577, 7.539, 22.422], [7.425, 2.286, 21.991], [3.755, 3.98, 16.947], [8.038, 9.532, 16.452], [4.632, 8.383, 11.979], [2.177, 2.293, 21.993], [1.671, 6.112, 14.941], [0.881, 4.043, 22.366], [8.899, 9.286, 20.604], [1.034, 9.238, 18.384], [2.675, 5.755, 13.004], [10.016, 7.538, 20.896], [10.012, 4.038, 20.891], [0.928, 9.282, 20.413], [7.428, 5.787, 21.994], [7.507, 0.743, 18.148], [3.655, 0.584, 17.193], [3.329, 7.545, 22.424], [1.062, 2.302, 18.255], [5.167, 5.421, 16.716], [7.55, 3.782, 18.064], [10.203, 0.378, 18.76], [6.176, 9.285, 20.409], [6.135, 7.539, 22.367], [6.373, 5.766, 13.61], [2.448, 2.198, 16.814], [6.131, 4.041, 22.365], [2.177, 5.794, 21.996], [2.247, 0.51, 18.608], [0.924, 2.287, 20.409], [10.323, 7.572, 18.675], [9.242, 4.185, 16.921], [6.175, 5.788, 20.408], [8.153, 4.495, 12.764], [0.925, 5.787, 20.411], [2.285, 4.195, 18.312], [5.212, 4.273, 13.891], [3.323, 0.544, 22.415], [8.897, 2.286, 20.601], [4.967, 2.238, 16.77], [0.886, 7.538, 22.372], [0.882, 0.543, 22.366], [4.986, 0.577, 18.779], [6.387, 5.702, 18.17], [5.021, 7.389, 18.781], [10.013, 0.537, 20.891], [3.444, 4.09, 13.534], [9.14, 0.423, 17.152], [3.763, 7.786, 17.496], [1.376, 5.791, 11.636], [9.906, 2.166, 16.966], [7.957, 5.734, 16.689], [6.151, 7.312, 14.843], [7.624, 2.232, 11.362], [9.12, 0.282, 11.922], [2.442, 0.235, 14.877]]}, "run_times": ["melt and quench of 2 cells with the learned potential PET-MAD, 64 runs (154 atoms): 1,950 to 4,652 s each on 4 vCPUs (AMD EPYC, Intel Xeon).", "r²SCAN relaxation, 128 runs (154 atoms): 86 to 663 s each on 16 vCPUs (AMD EPYC, Intel Xeon).", "HSE06 single point, 4 runs (154 atoms): 330 to 685 s each on 16 vCPUs (AMD EPYC, Intel Xeon)."]}